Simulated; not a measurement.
{"series": "Capture at the levels of S_O in monoclinic ZrO₂", "what_changes": "the charge", "about": "These values are gathered from the members' own records, and the series may have further members that aren't given here. A pair of members is compared in the methods that have both. The methods disagree on it if two put it in opposite orders, each by more than any stated margin, and it's otherwise too close to tell if one is within that margin. Signs are counted likewise. A percentage is null where the mean size is within the margin. Agreement between methods doesn't show that they're right.", "quantities": [{"quantity": "the level above the valence band, in eV", "methods_and_checks": ["DFT, in supercells of 120 to 224 sites, with the screened hybrid HSE06, r²SCAN with 1/ε∞ of exact exchange (DD-r²SCAN), the middle-range hybrid HISS and plain r²SCAN. Each has its own band edges and its own curves, along the line between the two charges' minima. A small v is a vacancy. HSE06's levels passed their lab check, missing 55 measured ones, mostly in Si, Ge and GaN, by 0.13 eV on average (10% of the gap), while HISS's and r²SCAN's failed it. HSE06's differences within a host missed by 0.14 eV, nearly their own mean size, its only three in oxides were about 0.4 eV too shallow, and no gate oxide or silicon nitride was checked."], "members": [{"member": "(+5/+4)", "note": "It lies on site 2 of O's 2 kinds (3 Zr at a mean 2.09 Å in the crystal). +5 is never the stable charge. +4 is never the stable charge. Its own record has further notes. In S_O(+5), S has left its site. In S_O(+4), S has left its site. It's outside the gap in r²SCAN.", "HSE06": 0.55, "DD-r²SCAN": 0.91, "HISS": 0.97, "r²SCAN": -0.06}, {"member": "(+4/+3)", "note": "It lies on site 2 of O's 2 kinds (3 Zr at a mean 2.09 Å in the crystal). +4 is never the stable charge. +3 is never the stable charge. Its own record has further notes. In S_O(+4), S has left its site. In S_O(+3), S has left its site.", "HSE06": 2.36, "DD-r²SCAN": 2.62, "HISS": 2.98, "r²SCAN": 1.33}, {"member": "(+3/+2)", "note": "It lies on site 2 of O's 2 kinds (3 Zr at a mean 2.09 Å in the crystal). +3 is never the stable charge. Its own record has further notes. In S_O(+3), S has left its site. In S_O(+2), S has left its site.", "HSE06": 1.07, "DD-r²SCAN": 1.41, "HISS": 1.48, "r²SCAN": 0.45}, {"member": "(+2/+1)", "note": "It lies on site 2 of O's 2 kinds (3 Zr at a mean 2.09 Å in the crystal). +1 is never the stable charge. Its own record has further notes. In S_O(+2), S has left its site. In S_O(+1), S has left its site.", "HSE06": 2.74, "DD-r²SCAN": 2.99, "HISS": 3.33, "r²SCAN": 1.78}, {"member": "(+1/0)", "note": "It lies on site 2 of O's 2 kinds (3 Zr at a mean 2.09 Å in the crystal). +1 is never the stable charge. Its own record has further notes. In S_O(+1), S has left its site.", "HSE06": 1.61, "DD-r²SCAN": 1.94, "HISS": 2.08, "r²SCAN": 0.93}, {"member": "(0/-1)", "note": "It lies on site 2 of O's 2 kinds (3 Zr at a mean 2.09 Å in the crystal).", "HSE06": 5.11, "DD-r²SCAN": 5.54, "HISS": 5.84}], "agreement": {"margin": 0.03, "all methods": {"on_each_member's_sign": {"agree": 5}, "on_each_pair's_order": {"agree": 15, "disagree": 0}}, "DD-r²SCAN against HSE06": {"on_each_member's_sign": {"agree": 6, "disagree": 0}, "on_each_pair's_order": {"agree": 15, "disagree": 0}, "mean_difference": 0.328, "mean_absolute_difference_as_percent_of_the_mean_size": 14.7, "mean_absolute_difference_in_changes_between_members_as_percent_of_their_mean_size": 4.2}, "HISS against HSE06": {"on_each_member's_sign": {"agree": 6, "disagree": 0}, "on_each_pair's_order": {"agree": 15, "disagree": 0}, "mean_difference": 0.54, "mean_absolute_difference_as_percent_of_the_mean_size": 24.1, "mean_absolute_difference_in_changes_between_members_as_percent_of_their_mean_size": 8.1}, "r²SCAN against HSE06": {"on_each_pair's_order": {"agree": 10, "disagree": 0}, "mean_difference": -0.78, "mean_absolute_difference_as_percent_of_the_mean_size": 46.8, "mean_absolute_difference_in_changes_between_members_as_percent_of_their_mean_size": 20.8}}}, {"quantity": "the mean of the two charges' relaxation energies, in eV", "methods_and_checks": ["DFT, in supercells of 120 to 224 sites, with the screened hybrid HSE06, r²SCAN with 1/ε∞ of exact exchange (DD-r²SCAN), the middle-range hybrid HISS and plain r²SCAN. Each has its own band edges and its own curves, along the line between the two charges' minima. A small v is a vacancy. These missed their lab check: 20 in HSE06, mostly in GaN, were too large by 0.17 eV on average (53% of their mean), as an offset and not a factor, though changes within a host were good to 28%."], "members": [{"member": "(+5/+4)", "note": "It lies on site 2 of O's 2 kinds (3 Zr at a mean 2.09 Å in the crystal). +5 is never the stable charge. +4 is never the stable charge. Its own record has further notes. In S_O(+5), S has left its site. In S_O(+4), S has left its site. r²SCAN's rests on an extended curve.", "HSE06": 1.14, "DD-r²SCAN": 1.19, "HISS": 1.28, "r²SCAN": 0.98}, {"member": "(+4/+3)", "note": "It lies on site 2 of O's 2 kinds (3 Zr at a mean 2.09 Å in the crystal). +4 is never the stable charge. +3 is never the stable charge. Its own record has further notes. In S_O(+4), S has left its site. In S_O(+3), S has left its site.", "HSE06": 2.21, "DD-r²SCAN": 2.3, "HISS": 2.53, "r²SCAN": 1.93}, {"member": "(+3/+2)", "note": "It lies on site 2 of O's 2 kinds (3 Zr at a mean 2.09 Å in the crystal). +3 is never the stable charge. Its own record has further notes. In S_O(+3), S has left its site. In S_O(+2), S has left its site.", "HSE06": 1.05, "DD-r²SCAN": 1.09, "HISS": 1.16, "r²SCAN": 0.92}, {"member": "(+2/+1)", "note": "It lies on site 2 of O's 2 kinds (3 Zr at a mean 2.09 Å in the crystal). +1 is never the stable charge. Its own record has further notes. In S_O(+2), S has left its site. In S_O(+1), S has left its site.", "HSE06": 2.2, "DD-r²SCAN": 2.31, "HISS": 2.46, "r²SCAN": 2.01}, {"member": "(+1/0)", "note": "It lies on site 2 of O's 2 kinds (3 Zr at a mean 2.09 Å in the crystal). +1 is never the stable charge. Its own record has further notes. In S_O(+1), S has left its site.", "HSE06": 1.24, "DD-r²SCAN": 1.26, "HISS": 1.35, "r²SCAN": 1.02}, {"member": "(0/-1)", "note": "It lies on site 2 of O's 2 kinds (3 Zr at a mean 2.09 Å in the crystal). HSE06's, DD-r²SCAN's and HISS's rest on an extended curve.", "DD-r²SCAN": 0.79, "HISS": 0.8}]}, {"quantity": "the classical barrier to capturing an electron, in eV, where the level is in the gap and the curves give one under 2.5", "methods_and_checks": ["DFT, in supercells of 120 to 224 sites, with the screened hybrid HSE06, r²SCAN with 1/ε∞ of exact exchange (DD-r²SCAN), the middle-range hybrid HISS and plain r²SCAN. Each has its own band edges and its own curves, along the line between the two charges' minima. A small v is a vacancy. These missed their lab check: half of 16 in HSE06 were 0.12 to 2.3 eV where the measured activation energy is under 0.09, so a high one doesn't show that the real capture is slow."], "members": [{"member": "(+5/+4)", "note": "It lies on site 2 of O's 2 kinds (3 Zr at a mean 2.09 Å in the crystal). +5 is never the stable charge. +4 is never the stable charge. Its own record has further notes. In S_O(+5), S has left its site. In S_O(+4), S has left its site. HSE06's is over 2.5."}, {"member": "(+4/+3)", "note": "It lies on site 2 of O's 2 kinds (3 Zr at a mean 2.09 Å in the crystal). +4 is never the stable charge. +3 is never the stable charge. Its own record has further notes. In S_O(+4), S has left its site. In S_O(+3), S has left its site. In HSE06, DD-r²SCAN, HISS and r²SCAN the carrier moves to other atoms on the way to the conduction band, and the curves follow it."}, {"member": "(+3/+2)", "note": "It lies on site 2 of O's 2 kinds (3 Zr at a mean 2.09 Å in the crystal). +3 is never the stable charge. Its own record has further notes. In S_O(+3), S has left its site. In S_O(+2), S has left its site."}, {"member": "(+2/+1)", "note": "It lies on site 2 of O's 2 kinds (3 Zr at a mean 2.09 Å in the crystal). +1 is never the stable charge. Its own record has further notes. In S_O(+2), S has left its site. In S_O(+1), S has left its site. r²SCAN's rests on an extended curve. In HSE06 and HISS the carrier moves to other atoms on the way to the conduction band, and the curves follow it.", "r²SCAN": 0.01}, {"member": "(+1/0)", "note": "It lies on site 2 of O's 2 kinds (3 Zr at a mean 2.09 Å in the crystal). +1 is never the stable charge. Its own record has further notes. In S_O(+1), S has left its site. DD-r²SCAN's and HISS's rest on an extended curve."}, {"member": "(0/-1)", "note": "It lies on site 2 of O's 2 kinds (3 Zr at a mean 2.09 Å in the crystal). HSE06's, DD-r²SCAN's and HISS's rest on an extended curve.", "HSE06": 0.08, "DD-r²SCAN": 0.02, "HISS": 0.07}]}, {"quantity": "the classical barrier to capturing a hole, in eV, where the level is in the gap and the curves give one under 2.5", "methods_and_checks": ["DFT, in supercells of 120 to 224 sites, with the screened hybrid HSE06, r²SCAN with 1/ε∞ of exact exchange (DD-r²SCAN), the middle-range hybrid HISS and plain r²SCAN. Each has its own band edges and its own curves, along the line between the two charges' minima. A small v is a vacancy. These missed their lab check: half of 16 in HSE06 were 0.12 to 2.3 eV where the measured activation energy is under 0.09, so a high one doesn't show that the real capture is slow."], "members": [{"member": "(+5/+4)", "note": "It lies on site 2 of O's 2 kinds (3 Zr at a mean 2.09 Å in the crystal). +5 is never the stable charge. +4 is never the stable charge. Its own record has further notes. In S_O(+5), S has left its site. In S_O(+4), S has left its site.", "HSE06": 0.07, "DD-r²SCAN": 0.01, "HISS": 0.02}, {"member": "(+4/+3)", "note": "It lies on site 2 of O's 2 kinds (3 Zr at a mean 2.09 Å in the crystal). +4 is never the stable charge. +3 is never the stable charge. Its own record has further notes. In S_O(+4), S has left its site. In S_O(+3), S has left its site.", "HSE06": 0.04, "DD-r²SCAN": 0.01, "HISS": 0.02}, {"member": "(+3/+2)", "note": "It lies on site 2 of O's 2 kinds (3 Zr at a mean 2.09 Å in the crystal). +3 is never the stable charge. Its own record has further notes. In S_O(+3), S has left its site. In S_O(+2), S has left its site.", "HSE06": 0.0, "DD-r²SCAN": 0.04, "HISS": 0.03, "r²SCAN": 0.05}, {"member": "(+2/+1)", "note": "It lies on site 2 of O's 2 kinds (3 Zr at a mean 2.09 Å in the crystal). +1 is never the stable charge. Its own record has further notes. In S_O(+2), S has left its site. In S_O(+1), S has left its site.", "HSE06": 0.02, "DD-r²SCAN": 0.05, "HISS": 0.05, "r²SCAN": 0.02}, {"member": "(+1/0)", "note": "It lies on site 2 of O's 2 kinds (3 Zr at a mean 2.09 Å in the crystal). +1 is never the stable charge. Its own record has further notes. In S_O(+1), S has left its site. HISS's and r²SCAN's rest on an extended curve.", "r²SCAN": 0.0}, {"member": "(0/-1)", "note": "It lies on site 2 of O's 2 kinds (3 Zr at a mean 2.09 Å in the crystal). HSE06's is over 2.5."}]}]}